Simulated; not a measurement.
{"formula": "Mn3Ir4Al", "space_group": "Pmmm", "property": "Bader charges", "method": {"name": "r²SCAN, with Bader's analysis of the density", "program": "our DFT code", "known_error": "In our tests on over 100 crystals, our DFT code's and VASP's mean charges of an element differed by 0.01 e in the median, and by about 0.3 e at most, in perchlorates, where our DFT code's match a calculation with all the electrons."}, "notes": ["Sites are numbered by element in the order of the structure's list, and are given only where an element's atoms differ by 0.05 e or more.", "A Bader charge is not an oxidation state: in a salt it's usually smaller, and in an alloy it also counts how the atoms share the space.", "Our own script averages the atoms' charges, and gives any maximum of the density on a bond between two like atoms of a non-metal or metalloid to those atoms.", "Electrons between the atoms, as in an electride, count as an atom's unless the density has a maximum there.", "The values leave out spin–orbit coupling.", "The remaining notes are on the crystal's structure and ground state.", "r²SCAN can give a metal moments that are too large, or that the real one lacks, and can choose the wrong order.", "r²SCAN's large moments on Mn made several metals' volumes over 5% too large in our tests."], "caution": "The crystal's structure or ground state is in some doubt; see the notes after the results.", "values": {"mean_charges_e": {"Mn": 0.96, "Ir": -1.28, "Al": 2.24}, "charges_of_unlike_sites_e": {"Ir1": -0.99, "Ir2": -1.5, "Ir3": -1.31}, "mean_basin_volumes_Å3": {"Mn": 9.3, "Ir": 19.6, "Al": 4.3}}, "structure": {"cell": {"a": 3.042, "b": 4.258, "c": 8.534}, "sites": [["Mn", "1a", 0, 0, 0], ["Mn", "2r", 0, 0.5, 0.2488], ["Ir", "1f", 0.5, 0.5, 0], ["Ir", "1h", 0.5, 0.5, 0.5], ["Ir", "2s", 0.5, 0, 0.2566], ["Al", "1c", 0, 0, 0.5]], "relaxed_in": "r²SCAN", "starting_structure": "a calculated one from the Alexandria database"}, "ground_state": {"method": "r²SCAN", "program": "our DFT code", "energy_above_hull_meV_per_atom": 41, "magnetic_order": "antiferromagnetic"}, "notes_on_the_results": {"notes": ["The remaining notes are on the crystal's structure and ground state.", "The crystal's relaxation moved far from the starting structure."]}, "run_times": {"this_property": ["Our DFT code, r²SCAN single point with Bader charges (16 atoms, 384 k-points, spin-polarised): 64 s on 16 vCPUs (AMD EPYC)."]}}